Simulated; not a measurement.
{"formula": "Au2InSb", "space_group": "Amm2", "property": "optical response and colour of a metal", "method": {"name": "r²SCAN", "program": "dft", "known_error": "In our tests on 21 metals, its reflectance near 633 nm missed the measured one by 4 percentage points in the median, but by 19 to 28 in copper, TiN and AuAl₂, and in an earlier test by 38 in VN."}, "notes": ["The spectrum is that of independent particles, without local fields or spin–orbit coupling. The free electrons' damping isn't calculated, but taken as 0.1 eV. The transitions between bands are smeared by 0.1 eV, and their lifetimes, which would smooth peaks and dips, are left out.", "A reflectance is a flat surface's at normal incidence, and the colour is that of its mirror reflection in daylight. They and ε are means over polarisations. The film is free-standing and has that mean ε, and the sunlight is AM1.5G. The sphere is far smaller than the wavelength, and a value for a range is a mean over photon energy.", "r²SCAN puts the filled d bands of Au too high, so any transitions from them begin too low, in a true metal by some tenths of an eV.", "The lowest plasmon is taken as the first energy at which ε₁ rises through zero with an ε₂ under 2, or under 5 if that zero is sharp. The strongest peak of energy loss can lie far higher. Over 8 eV ε₁ often grazes zero, so the plasmon can be many eV wide, and another zero could have counted. Its energy hasn't been tested against measurement."], "structure": {"cell": {"a": 4.042, "b": 4.009, "c": 10.82}, "sites": [["Au", "2a", 0, 0, 0], ["Au", "2b", 0.5, 0, 0.1969], ["In", "2a", 0, 0, 0.738], ["Sb", "2b", 0.5, 0, 0.4539]], "relaxed_in": "r²SCAN", "starting_structure": "a calculated one from the Alexandria database"}, "values": {"unscreened_plasma_energy_of_free_electrons_eV": 7.35, "least_unscreened_plasma_energy_over_polarisations_eV": 6.38, "polarisation_of_plasmon_and_onset": "along b", "lowest_plasmon_eV": 11.01, "interband_onset_eV": null, "reflectance_percent": {"450 nm": 73, "550 nm": 76, "633 nm": 80, "650 nm": 80}, "permittivity_at_633_nm": {"ε1": -26, "ε2": 20}, "interband_ε2": {"0.5 eV": 42, "0.75 eV": 60, "1 eV": 73, "1.25 eV": 62, "1.5 eV": 39, "2 eV": 19, "3 eV": 11, "5 eV": 4.4}, "plasmonic_quality_−ε1/ε2_at_633_nm": 1.3, "colour_CIELAB": {"L*": 90, "a*": 1, "b*": 3, "C*": 3}, "sunlight_absorbed_by_an_opaque_piece_percent": 22, "daylight_through_a_10_nm_film_percent": 19, "width_of_hyperbolic_range_eV": 0.0, "absorption_of_a_small_sphere_in_water_um2_per_um3": {"400 to 700 nm": 11, "700 to 1350 nm": 1.9}, "mean_interband_ε2_from_800_to_2500_nm": 59}, "ground_state": {"method": "r²SCAN", "program": "dft", "energy_above_hull_meV_per_atom": 57, "magnetic_order": "none"}, "notes_on_the_results": {"notes": ["The free electrons' plasma energy is 7.35 eV (7.6 along a, 7.9 along b and 6.4 along c). The plasmon is given for light polarised along b, where the crystal conducts best. With the transitions between bands, the lowest plasmon lies at 11.01 eV, where that polarisation's ε₁ rises through zero and ε₂, with the free electrons' part, is 1.2.", "Up to 8 eV, the mean ε₂ of the transitions between bands has a local peak of 75 at 1.0 eV. For light polarised along b, the ε₂ of the transitions between bands is already over 1 at 0.3 eV, the lowest energy that is looked at, so no onset is given. A clear window, in which it stays under 1 just above the plasmon, is looked for only where the plasmon lies under 5 eV.", "At 633 nm, by axis, ε is −30 + 18i along a, −29 + 17i along b and −19 + 25i along c. Depending on the polarisation, it reflects 83% along a, 84% along b and 73% along c, a contrast of 11 points.", "The absorption of a small sphere of it in water has no strong, clear peak between 0.5 and 5 eV, but rises to 122 μm² per μm³ by 5 eV. The sphere's plasmon needs ε₁ near −3.5 and a small ε₂.", "From 0.86 eV to 1.06 eV, ε₁ is negative for one polarisation and positive for another. But to count as hyperbolic it has to be larger in size than ε₂ in both, and no such range is 0.05 eV wide. Within that stretch it comes nearest at 0.96 eV, where ε is −45 + 83i along a, −34 + 85i along b and 5.8 + 63i along c.", "The remaining notes are on the crystal's structure and ground state.", "The crystal lies 57 meV per atom above another structure of this formula, one built by analogy with a form of Pt₂InSb, in space group P-6m2."]}, "run_times": {"this_property": ["r²SCAN single point with independent-particle optics (4 atoms, 672 k-points, 336-point k-mesh for the optics, 61 bands, k·p interpolation between the k-points): 82 s on 4 vCPUs (Intel Xeon)."]}}